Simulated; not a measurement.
{"formula": "KAgHfSe2S", "space_group": "P2_1/m", "property": "band gap", "method": {"name": "HSE06, without phonons or spin–orbit coupling, but for the values that name the coupling", "program": "dft", "known_error": "In our tests on nine compounds of Cu with an early transition metal, HSE06 was usually too wide, by 0.3 eV on average, and in two such oxides of Ag it was within 0.25."}, "notes": ["The change that spin–orbit coupling makes to the gap is from HSE06 made self-consistent with it.", "Coordinates of k are in the reciprocal axes of the conventional cell."], "values": {"band_gap_eV": 1.7, "gap_type": "indirect", "valence_top_at": "Γ", "conduction_bottom_at": "zone-boundary point k = (0, 0, 0.5)", "least_direct_gap_eV": 1.78, "least_direct_gap_at": "Γ", "band_gap_with_spin_orbit_eV": 1.63, "least_direct_gap_with_spin_orbit_eV": 1.72}, "structure": {"cell": {"a": 7.963, "b": 3.909, "c": 9.939, "beta": 109.3}, "sites": [["K", "2e", 0.2291, 0.25, 0.188], ["Ag", "2e", 0.4302, 0.25, 0.897], ["Hf", "2e", 0.8071, 0.25, 0.337], ["Se", "2e", 0.4121, 0.25, 0.6337], ["Se", "2e", 0.9452, 0.25, 0.6302], ["S", "2e", 0.7704, 0.25, 0.0769]], "relaxed_in": "r²SCAN+rVV10", "starting_structure": "a calculated one from the Open Quantum Materials Database"}, "ground_state": {"method": "r²SCAN+rVV10", "program": "dft", "energy_above_hull_meV_per_atom": 30, "band_gap_eV": 1.2, "band_gap_with_spin_orbit_eV": 1.16, "magnetic_order": "none"}, "run_times": {"this_property": ["HSE06 single point with band energies, 2 runs (12 atoms): 20 s (18 k-points, bands at 1 k-point) and 54 s (48 k-points, bands at 3 k-points) on 16 vCPUs (Intel Xeon).", "HSE06+SOC single point with band energies (12 atoms, 18 k-points, bands at 1 k-point): 49 s on 32 vCPUs (Intel Xeon).", "Together these used 46 vCPU-minutes."]}}